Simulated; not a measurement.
{"property": "how strain changes a hop's barrier", "host": "bixbyite Y2O3", "formula": "Y2O3", "defect": "an interstitial Pt", "symbol": "Pt_i", "method": "Plane-wave PAW DFT, in a supercell of 160 sites with one k-point away from Γ, Gaussian smearing of 0.01 eV and no symmetry, at 0 K and without vibrations, dispersion or spin–orbit coupling. The starts are the lowest form and the highest saddle of the lowest path for long-range travel that a search with elastic bands had found in r²SCAN, without strain and with an older build. r²SCAN relaxed the atoms to 0.005 eV/Å without strain, and to 0.01 at each strain of the series. The saddle, to twice those forces, came from a minimum-mode search that tested its curvature and order once but not its ends, and was mostly followed by relaxations across that mode and our own Newton steps along it. HSE06 and PBEsol each moved the atoms again, without strain. Each method has its own lattice and elastic constants, and its cutoff's middle is 570 eV in r²SCAN, 510 eV in HSE06 and 510 eV in PBEsol. Each relaxed cell was searched for lower electronic states. A strained one starts from the unstrained structure and magnetic order, so another form may come lower under strain. Dipoles come from the stress less the perfect supercell's, averaged over the defect's own symmetry.", "known_error": "This kind missed its check against measurements. The main methods missed five measured migration volumes, all small, by 93% of their mean size on average. Only one was in a host with a gap, germanium, where r²SCAN has the right sign but over twice the size. No saddle's anisotropy was checked. A migration volume can depend on the supercell's size, mostly in oxides and Ge. In r²SCAN a larger supercell changed 13 of 77 migration volumes by over 10% and 0.5 Å³, with a median of 19% among those. Ten of them were among the 32 in oxides, and two among the five in Ge.", "definitions": "Strain and stress are positive in tension. The conventional cell's a lies along x and its b in the plane of x and y, and tensors are listed as xx, yy, zz, yz, xz and xy. The elastic dipole is minus the formation energy's slope in the strain, with the atoms' chemical potentials fixed. The relaxation volume is that energy's slope in the pressure, where 1 Å³ is 6.24 meV/GPa. It's the crystal's change of volume at a fixed number of sites. An atom's listed neighbours are only its nearest, and may leave out bonds that are over about a tenth longer. The barrier is the saddle's energy over the lowest form's, which needn't lie beside it, and leaves out the defect's formation. The migration dipole is the saddle's less the mean over the lowest form's orientations, and a positive migration volume means that pressure raises the barrier. Under biaxial strain the crystal is a film on the named plane with a free face, and under uniaxial stress a bar along the named direction with free sides, both by linear elasticity. Slopes are for the printed orientation under each equivalent plane or direction. The series takes at each sign the one that lowers the energy most, as if the defect could turn, and does so for the form and the saddle separately, so it gives the easiest copy of this hop, which needn't be enough for long-range travel. The barrier's slopes hold only while a strain splits the lowest form's orientations by less than kT.", "notes": ["This charge needn't be the stable one at a given Fermi level.", "The series changes the barrier by more than the margin at which the search met another form. No such rival was strained, so at the larger strains this needn't be the barrier to travel."], "host_crystal": {"space_group": "Ia-3", "a_b_c_Å": {"r²SCAN": [10.609, 10.609, 10.609], "HSE06": [10.587, 10.587, 10.587], "PBEsol": [10.544, 10.544, 10.544]}, "volume_per_atom_Å3": {"r²SCAN": 14.93, "HSE06": 14.83, "PBEsol": 14.65}, "bulk_modulus_GPa": {"r²SCAN": 149, "HSE06": 149, "PBEsol": 149}, "elastic_constants_in_r²SCAN_GPa": {"C11": 223, "C12": 112, "C44": 75}, "band_gap_eV": {"r²SCAN": 4.67, "HSE06": 5.69, "PBEsol": 4.12}, "gap_under_pressure_meV_per_GPa": {"r²SCAN": 27.2, "HSE06": 28.9, "PBEsol": 25.6}}, "lowest_form": {"charge": 0, "net_spin_μB": 0, "structure_in_r²SCAN": {"point_group_within_0.1_Å": "2", "in_words": "One Pt lies between the sites, with 2 O at 1.96 Å and 1 Y at 2.52 Å. The host's other largest moves are Y by 0.46 Å, O by 0.40 Å and O by 0.39 Å.", "nearest_atoms_Å": ["Pt 0.00 0.00 0.00", "O -1.31 -0.31 1.42", "O 1.31 -0.31 -1.42", "Y 0.00 -2.52 0.00"]}, "Bader_charges_and_volumes_in_r²SCAN": "Pt -0.25 e and 23.1 Å³; the perfect host's O -1.47 e and 16.2 Å³; the perfect host's Y +2.21 e and 12.9 Å³", "elastic_dipole_eV": {"r²SCAN": [18.8, 20.6, 20.4, 0.0, -4.3, 0.0], "HSE06": [18.9, 21.0, 20.6, 0.0, -4.2, 0.0], "PBEsol": [18.2, 19.6, 19.6, 0.0, -4.3, 0.0]}, "relaxation_volume_Å3": {"r²SCAN": 21.4, "HSE06": 21.7, "PBEsol": 20.7}}, "saddle": {"charge": 0, "net_spin_μB": 0, "structure_in_r²SCAN": {"point_group_within_0.1_Å": "1", "in_words": "One Pt lies between the sites, with 1 O at 2.05 Å, 2 O at 2.44 to 2.46 Å, 1 Y at 2.48 Å and 1 Y at 2.70 Å. One O has 1 Pt at 2.05 Å and 3 Y at 2.18 to 2.35 Å, and lies 0.67 Å from a site of O, which in the perfect crystal has 4 neighbours at a mean 2.28 Å. The host's other largest moves are Y by 0.85 Å and O by 0.31 Å.", "nearest_atoms_Å": ["O -0.29 0.41 0.89", "Pt 0.29 -0.41 -0.89", "Y 1.39 0.75 2.24", "Y -1.88 1.15 -0.50", "Y -1.32 -1.51 1.77", "O 0.00 -2.65 -1.84", "O 2.47 -0.37 -2.02", "Y 1.87 -2.18 -0.17", "O 2.89 -3.31 -1.69"]}, "Bader_charges_and_volumes_in_r²SCAN": "Pt -0.21 e and 21.7 Å³; O -1.26 e and 13.4 Å³", "elastic_dipole_eV": {"r²SCAN": [15.6, 8.8, 12.5, 0.7, 2.7, -9.2], "HSE06": [15.8, 9.3, 12.8, 0.5, 2.4, -9.0], "PBEsol": [14.9, 8.2, 12.0, 0.6, 2.6, -8.9]}, "relaxation_volume_Å3": {"r²SCAN": 13.2, "HSE06": 13.6, "PBEsol": 12.6}}, "hop": {"largest_moves_between_its_ends": "Pt by (1.2, 1.4, 0.2) Å", "barrier_eV": {"r²SCAN": 1.49, "HSE06": 1.57, "PBEsol": 1.44}, "migration_dipole_eV": {"r²SCAN": [-4.3, -11.1, -7.4, 0.7, 2.7, -9.2], "HSE06": [-4.3, -10.8, -7.3, 0.5, 2.4, -9.0], "PBEsol": [-4.3, -11.0, -7.2, 0.6, 2.6, -8.9]}, "migration_volume_Å3": {"r²SCAN": -8.2, "HSE06": -8.1, "PBEsol": -8.1}, "slopes_of_the_barrier": {"meV_per_%_of_biaxial_strain": {"(0 0 1)": {"r²SCAN": 79, "HSE06": 80, "PBEsol": 79}, "(0 1 0)": {"r²SCAN": 6, "HSE06": 11, "PBEsol": 2}, "(1 0 0)": {"r²SCAN": 142, "HSE06": 139, "PBEsol": 137}}, "meV_per_%_of_strain_under_uniaxial_stress": {"[1 1 0]": {"r²SCAN": 142, "HSE06": 140, "PBEsol": 139}, "[1 -1 0]": {"r²SCAN": -78, "HSE06": -76, "PBEsol": -75}, "[1 0 -1]": {"r²SCAN": 35, "HSE06": 33, "PBEsol": 32}, "[1 0 1]": {"r²SCAN": -30, "HSE06": -24, "PBEsol": -30}, "[0 1 -1]": {"r²SCAN": 66, "HSE06": 62, "PBEsol": 62}, "[0 1 1]": {"r²SCAN": 49, "HSE06": 50, "PBEsol": 48}}}, "classical_rates_with_an_assumed_prefactor_of_1e13_per_s": {"at_400_°C": {"log10_of_hops_per_s": {"r²SCAN": 1.8, "HSE06": 1.2, "PBEsol": 2.2}, "factor_at_1_GPa_of_pressure": {"r²SCAN": 2.4, "HSE06": 2.4, "PBEsol": 2.4}, "range_of_the_methods_in_decades": 1.0}}}, "agreement_of_the_methods": "Each of the defect's volumes and slopes has 3 methods. Of the 12 that aren't close to zero, they agree on every sign, and their range is a median 4% of the largest size.", "series_in_r²SCAN": {"hydrostatic_pressure": {"volume_change_%": [-1.5, 0.0, 1.5], "pressure_GPa": [2.31, 0.0, -2.16], "lowest_form": {"change_in_formation_energy_meV": [304, 0, -294], "mean_distance_from_Pt_to_its_2_nearest_O_Å": [1.954, 1.96, 1.965]}, "saddle": {"change_in_formation_energy_meV": [185, 0, -184], "mean_distance_from_Pt_to_its_1_nearest_O_Å": [2.043, 2.046, 2.048]}, "barrier_eV": [1.373, 1.492, 1.601]}, "biaxial_strain_on_(0 0 1)_unless_another_is_named": {"strain_%": [-2.0, -1.0, 0.0, 1.0, 2.0], "stress_GPa": [-4.7, -2.29, 0.0, 2.16, 4.2], "volume_change_per_unit_strain": 0.99, "lowest_form": {"plane": ["(0 1 0)", "(0 1 0)", null, "(1 0 0)", "(1 0 0)"], "change_in_formation_energy_meV": [387, 189, 0, -217, -425], "mean_distance_from_Pt_to_its_2_nearest_O_Å": [1.945, 1.952, 1.96, 1.962, 1.964]}, "saddle": {"plane": ["(1 0 0)", "(1 0 0)", null, "(0 1 0)", "(0 1 0)"], "change_in_formation_energy_meV": [74, 46, 0, -197, -402], "mean_distance_from_Pt_to_its_1_nearest_O_Å": [2.041, 2.042, 2.046, 2.055, 2.069]}, "barrier_eV": [1.179, 1.349, 1.492, 1.511, 1.514]}, "uniaxial_stress_along_[1 1 0]_unless_another_is_named": {"strain_%": [-1.0, 0.0, 1.0], "stress_GPa": [-1.81, 0.0, 1.76], "volume_change_per_unit_strain": 0.4, "lowest_form": {"direction": ["[1 0 1]", null, "[1 0 -1]"], "change_in_formation_energy_meV": [22, 0, -122], "mean_distance_from_Pt_to_its_2_nearest_O_Å": [1.96, 1.96, 1.966]}, "saddle": {"direction": ["[1 1 0]", null, "[1 -1 0]"], "change_in_formation_energy_meV": [-67, 0, -157], "mean_distance_from_Pt_to_its_1_nearest_O_Å": [2.044, 2.046, 2.037]}, "barrier_eV": [1.403, 1.492, 1.456]}}, "run_times": ["r²SCAN relaxation and search for lower states of the perfect supercell, in the DFT code (160 atoms): 117 s on 16 vCPUs (AMD EPYC).", "r²SCAN relaxation and search for lower states, in the DFT code (161 atoms): 292 s on 16 vCPUs (Intel Xeon 6975P-C).", "r²SCAN relaxations and searches for lower states under strain of the perfect supercell, in the DFT code, 7 runs (160 atoms): 205 to 466 s each on 16 vCPUs (AMD EPYC).", "r²SCAN relaxations and searches for lower states under strain, in the DFT code (161 atoms): 1,798 s on 16 vCPUs (Intel Xeon 6975P-C).", "r²SCAN saddle search and search for lower states, in the DFT code (161 atoms): 1,404 s on 16 vCPUs (AMD EPYC 9755).", "r²SCAN saddle searches and searches for lower states under strain, in the DFT code (161 atoms): 3,603 s on 16 vCPUs (Intel Xeon 6975P-C).", "HSE06 relaxation and search for lower states of the perfect supercell, in the DFT code (160 atoms): 39 s on one H200.", "HSE06 relaxation and search for lower states, in the DFT code (161 atoms): 43 s on one H100.", "HSE06 saddle search and search for lower states, in the DFT code (161 atoms): 52 s on one H100.", "PBEsol relaxation and search for lower states of the perfect supercell, in the DFT code (160 atoms): 136 s on 8 vCPUs (AMD EPYC).", "PBEsol relaxation and search for lower states, in the DFT code (161 atoms): 239 s on 8 vCPUs (AMD EPYC 9755).", "PBEsol saddle search and search for lower states, in the DFT code (161 atoms): 293 s on 8 vCPUs (AMD EPYC 9755)."]}